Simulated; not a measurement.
{"formula": "La2Zn2SbAsO2", "space_group": "P4mm", "property": "spin–orbit splittings at the band edges", "method": {"name": "r²SCAN with spin–orbit coupling", "program": "dft", "known_error": "In our tests on 11 semiconductors with no atom heavier than tellurium, r²SCAN's split-off energies were typically 5% under the measured ones (in Carrier and Wei, arXiv:cond-mat/0403409), while its gaps are usually too narrow, and its spin splittings have had only one test against measurement (Sakano et al., arXiv:1205.3005)."}, "notes": ["The bands, and so the gap, were made self-consistent with spin–orbit coupling, with no atom moved.", "The remaining notes are on the crystal's structure and ground state.", "The ground state's two gaps alone don't show whether spin–orbit coupling has inverted the bands.", "With spin–orbit coupling a gap in r²SCAN is usually too narrow, unless the bands are inverted, so it needn't be nearer the real one than the gap without."], "caution": "Some of these results are doubtful; see the notes after them.", "structure": {"cell": {"a": 4.158, "c": 9.367}, "sites": [["La", "1a", 0, 0, 0], ["La", "1b", 0.5, 0.5, 0.2537], ["Zn", "2c", 0.5, 0, 0.6485], ["Sb", "1a", 0, 0, 0.4647], ["As", "1b", 0.5, 0.5, 0.8113], ["O", "2c", 0.5, 0, 0.1279]], "relaxed_in": "r²SCAN", "starting_structure": "a calculated one from the Open Quantum Materials Database"}, "values": {"r²SCAN_gap_without_the_coupling_eV": 0.46, "r²SCAN_gap_with_the_coupling_eV": 0.29, "valence_top_at": "Γ", "conduction_bottom_at": "Γ", "valence_spin_splitting_meV": 0, "valence_spin_splitting_coefficient_α_eV_Å": "under 0.05", "conduction_spin_splitting_meV": 0, "conduction_spin_splitting_coefficient_α_eV_Å": "under 0.05"}, "ground_state": {"method": "r²SCAN", "program": "dft", "energy_above_hull_meV_per_atom": 7, "magnetic_order": "none"}, "notes_on_the_results": {"notes": ["In so narrow a gap the coupling may have inverted the bands, which this calculation doesn't check.", "Without the coupling, the valence edge at Γ has three levels within 701 meV. With it, the second pair of levels there lies 285 meV lower than the first, and the third 951 meV lower. The closest fit to one threefold level has a split-off energy of 490 meV. That doesn't count as a value, since levels so far apart may be unrelated, and fit by chance.", "Without the coupling, the conduction edge isn't a threefold level that lies clear of the other bands, so it gets no split-off energy.", "Spins at the valence edge: the band's two branches lie within 1 meV of each other. Near Γ they have no splitting that is linear in k, or one with a coefficient under 0.05 eV Å. The fit gives about 0.048, which is too small to be resolved here.", "Spins at the conduction edge: the band's two branches lie within 1 meV of each other. Near Γ they have no splitting that is linear in k, or one with a coefficient under 0.05 eV Å. The fit gives about 0.007, which is too small to be resolved here.", "The remaining notes are on the crystal's structure and ground state.", "In r²SCAN, a gap as narrow as this crystal's is often half the real one, or less."]}, "run_times": {"this_property": ["r²SCAN+SOC single point with band energies (8 atoms, 100 k-points, with a search for the band edges over many further k-points): 28 s on 16 vCPUs (AMD EPYC)."]}}